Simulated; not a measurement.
{"formula": "TaRh8", "space_group": "I4/mmm", "property": "relaxed structure and formation energy", "method": {"name": "r²SCAN", "program": "dft", "known_error": "On alloys and other crystals with few anions or none in our tests, it missed measured formation enthalpies by 0.05 eV per atom and volumes by 1.5% on average. Its competing phases and elements may have used any of our builds. Put on one zero, their energies agreed within 0.13 meV per atom in nine of ten, but about one magnetic run in fifty ended in another state."}, "notes": ["A learned potential took the relaxation's first steps, and DFT finished it. No distortion of lower symmetry was looked for, except any that an order of spins or orbitals brings, so the crystal may be unstable against one.", "The values with spin–orbit coupling rest on a further run, with no atom moved. All the others leave it out.", "The hull is built from a list of measured and predicted phases of these elements, in the same method. Most of those were relaxed by a learned potential and then loosely by DFT, which in a few left the potential's cell as it was.", "In our tests the cohesive energies of 22 transition metals missed by 0.4 eV per atom on average, and a compound carries its elements' errors in proportion.", "The states at the Fermi level are averaged over about 0.1 eV.", "A label such as Rh1 counts that element's sites, in the structure's order.", "The formation energy is relative to bcc Ta and fcc Rh.", "Our list of phases has no other structure of this formula, so none was compared."], "values": {"formation_energy_eV_per_atom": -0.266, "energy_above_hull_meV_per_atom": 22, "cohesive_energy_eV_per_atom": 5.99, "band_gap_eV": 0.0, "states_at_fermi_level_per_eV_per_atom": 0.96, "unenhanced_sommerfeld_coefficient_mJ_per_K2_per_mol_of_atoms": 2.26, "density_g_per_cm3": 13.14, "volume_Å3_per_atom": 14.1, "magnetic_order": "none", "formation_energy_with_spin_orbit_eV_per_atom": -0.268, "band_gap_with_spin_orbit_eV": 0.0, "states_at_fermi_level_with_spin_orbit_per_eV_per_atom": 0.97, "dimensions_of_bonding": 3, "is_polar": false, "nearest_neighbours_Å": {"Rh–Rh": 2.68, "Ta–Rh": 2.69}, "neighbours": {"Ta": "12 Rh (8 at 2.69 and 4 at 2.71 Å) [cuboctahedron]", "Rh1": "10 Rh at 2.68 to 2.75 Å and 2 Ta at 2.69 Å [cuboctahedron]", "Rh2": "11 Rh (8 at 2.71, 1 at 2.72 and 2 at 2.73 Å) and 1 Ta at 2.71 Å [cuboctahedron]"}, "shortest_distances_of_other_pairs_Å": {"Ta–Ta": 3.83}, "lowest_mixture_of_other_formulas": [{"formula": "Rh", "share_of_atoms": 0.556}, {"formula": "TaRh3", "space_group": "Pm-3m", "share_of_atoms": 0.444, "formation_energy_eV_per_atom": -0.649, "structure_is_from": "the Materials Project"}], "energy_above_that_mixture_meV_per_atom": 22}, "structure": {"cell": {"a": 8.142, "c": 3.827}, "sites": [["Ta", "2a", 0, 0, 0], ["Rh", "8h", 0.3355, 0.3355, 0], ["Rh", "8i", 0.3331, 0, 0]], "relaxed_in": "r²SCAN", "before_relaxation": {"source": "a calculated one from the Open Quantum Materials Database", "space_group": "I4/mmm", "cell": {"a": 8.191, "c": 3.859}, "sites": [["Ta", "2a", 0, 0, 0], ["Rh", "8h", 0.3351, 0.3351, 0], ["Rh", "8i", 0.3327, 0, 0]]}}, "notes_on_the_results": {"notes": ["The relaxed crystal is itself among the listed phases, one from OQMD.", "No lower state came from starting with parallel or opposed spins."]}, "run_times": {"relaxation_and_ground_state": ["The learned potential PET-MAD, first guess at the structure, which DFT may not use (9 atoms): 15 s on 4 vCPUs (Intel Xeon).", "r²SCAN single point, 14 runs: from 8 s (9 atoms, 320 k-points, light settings) to 33 s (9 atoms, 320 k-points, spin-polarised, light settings) on 4 vCPUs (AMD EPYC), summing to 4.2 min.", "r²SCAN single point, 4 runs (spin-polarised, light settings): from 10 s to 17 s (both of those: 9 atoms, 320 k-points) on 16 vCPUs (AMD EPYC), summing to 53 s.", "r²SCAN relaxation (9 atoms, 320 k-points, 6 steps): 19 s on 4 vCPUs (AMD EPYC).", "r²SCAN single point with band energies (9 atoms, 360 k-points, bands at 159 k-points): 24 s on 4 vCPUs (AMD EPYC).", "r²SCAN single point with density of states (9 atoms, 192 k-points, 1,536-point k-mesh for the density of states): 19 s on 4 vCPUs (AMD EPYC).", "r²SCAN+SOC single point with density of states (9 atoms, 192 k-points, 1,536-point k-mesh for the density of states): 23 s on 16 vCPUs (AMD EPYC).", "Together these used 42 vCPU-minutes."]}}